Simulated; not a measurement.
{"formula": "Tl3InBr4", "space_group": "I4/mmm", "property": "band gap", "method": {"name": "HSE06, without phonons or spin–orbit coupling, but for the values that name the coupling", "program": "dft", "known_error": "In our tests on ten halides of Tl or Pb, HSE06 without spin–orbit coupling missed the measured gap by 0.3 eV on average, either way."}, "notes": ["The change that spin–orbit coupling makes to the gap is from HSE06 made self-consistent with it.", "In our tests on five halides of Tl or Pb, HSE06's gap with the coupling was 0.4 to 1.0 eV narrower than the measured one.", "Coordinates of k are in the reciprocal axes of the conventional cell."], "values": {"band_gap_eV": 1.98, "gap_type": "direct", "valence_top_at": "zone-boundary point k = (0.5, 0.5, 0)", "conduction_bottom_at": "zone-boundary point k = (0.5, 0.5, 0)", "least_direct_gap_eV": 1.98, "band_gap_with_spin_orbit_eV": 1.76, "least_direct_gap_with_spin_orbit_eV": 1.76}, "structure": {"cell": {"a": 6.59, "c": 13.178}, "sites": [["Tl", "2a", 0, 0, 0], ["Tl", "4d", 0, 0.5, 0.25], ["In", "2b", 0, 0, 0.5], ["Br", "4c", 0, 0.5, 0], ["Br", "4e", 0, 0, 0.2512]], "relaxed_in": "r²SCAN+rVV10", "starting_structure": "a calculated one from the Alexandria database"}, "ground_state": {"method": "r²SCAN+rVV10", "program": "dft", "energy_above_hull_meV_per_atom": 44, "band_gap_eV": 1.55, "band_gap_with_spin_orbit_eV": 1.34, "magnetic_order": "none"}, "run_times": {"this_property": ["HSE06 single point with band energies (8 atoms, 32 k-points, bands at 1 k-point): 9 s on 16 vCPUs (AMD EPYC).", "HSE06 single point (8 atoms, 16 k-points): 5 s on 16 vCPUs (AMD EPYC).", "HSE06+SOC single point (8 atoms, 16 k-points): 17 s on 16 vCPUs (AMD EPYC).", "Together these used 8.3 vCPU-minutes."]}}